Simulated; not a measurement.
{"formula": "SrV13O18", "space_group": "P1", "property": "a calculation that gave no result", "of": {"calculation": "a slab", "settings": {"faces": 3, "most_electrons": 3000, "hybrid_electrons": 1200, "states": true, "thickness": 12, "hybrid": true}, "face": "(1 1 -1)", "cut": "2 of 2"}, "method": {"name": "a slab, for the crystal as relaxed in r²SCAN+U (U = 1 eV on V)", "program": "dft"}, "notes": ["The remaining notes are on the crystal's structure and ground state.", "In our tests on oxides, the gap in r²SCAN with a U missed measured ones by 0.5 eV on average, and was about as often too wide as too narrow.", "r²SCAN+U can choose the wrong magnetic order, or give one to a crystal that really has none.", "With a U, an order of the d orbitals can distort a crystal far more than it really does."], "structure": {"cell": {"a": 7.136, "b": 7.753, "c": 7.77, "alpha": 110.53, "beta": 107.2, "gamma": 108.67}, "sites": [["Sr", "1a", 0, 0, 0], ["V", "1a", 0.0537, 0.1978, 0.4991], ["V", "1a", 0.1024, 0.6746, 0.1858], ["V", "1a", 0.234, 0.6434, 0.584], ["V", "1a", 0.329, 0.5727, 0.943], ["V", "1a", 0.3662, 0.0501, 0.619], ["V", "1a", 0.4249, 0.5103, 0.3079], ["V", "1a", 0.4872, 0.9987, 0.989], ["V", "1a", 0.5568, 0.4887, 0.6765], ["V", "1a", 0.6064, 0.9557, 0.368], ["V", "1a", 0.6492, 0.4276, 0.052], ["V", "1a", 0.7453, 0.3729, 0.4178], ["V", "1a", 0.8635, 0.3087, 0.7937], ["V", "1a", 0.9244, 0.8115, 0.4909], ["O", "1a", 0.0399, 0.4603, 0.6765], ["O", "1a", 0.0878, 0.9371, 0.3538], ["O", "1a", 0.1522, 0.4205, 0.0463], ["O", "1a", 0.2012, 0.9016, 0.7418], ["O", "1a", 0.255, 0.3772, 0.4229], ["O", "1a", 0.3149, 0.828, 0.1012], ["O", "1a", 0.3624, 0.3302, 0.7753], ["O", "1a", 0.3889, 0.7817, 0.4429], ["O", "1a", 0.4591, 0.2623, 0.1531], ["O", "1a", 0.5135, 0.7357, 0.8428], ["O", "1a", 0.5809, 0.2197, 0.5377], ["O", "1a", 0.6148, 0.6808, 0.2202], ["O", "1a", 0.6596, 0.1625, 0.8771], ["O", "1a", 0.7246, 0.6392, 0.5692], ["O", "1a", 0.7694, 0.1123, 0.2525], ["O", "1a", 0.8339, 0.5682, 0.9308], ["O", "1a", 0.8835, 0.0635, 0.63], ["O", "1a", 0.9389, 0.5455, 0.3219]], "relaxed_in": "r²SCAN+U (U = 1 eV on V)", "starting_structure": "a calculated one from the Materials Project"}, "ground_state": {"method": "r²SCAN+U", "program": "dft", "energy_above_hull_meV_per_atom": 4, "magnetic_order": "antiferromagnetic"}, "notes_on_the_results": {"notes": ["The slab of (1 1 -1) gave no values. A run needed more time or memory than it was given.", "The remaining notes are on the crystal's structure and ground state.", "The crystal's relaxation began in space group R-3 with 32 atoms in the primitive cell, and didn't keep that symmetry."]}, "run_times": {"this_calculation": ["The learned potential PET-OMat, first guess at the structure, which DFT may not use (64 atoms): 11 s on 4 vCPUs (Intel Xeon).", "The learned potential PET-OMat, screening and relaxations of candidate slabs, 6 runs: from 10 s (at most 96 atoms) to 13 min (at most 200 atoms, 11 faces) on 16 vCPUs (AMD EPYC), summing to 25 min.", "r²SCAN+U single point, unfinished, 2 runs (320 atoms, spin-polarised, cell with vacuum): 5.9 h (28 k-points) and 6.5 h (8 k-points) on 32 vCPUs (Intel Xeon).", "r²SCAN+U single point, 5 runs (320 atoms, spin-polarised, cell with vacuum): from 36 min (8 k-points) to 3.1 h (9 k-points) on 32 vCPUs, summing to 11 h.", "r²SCAN+U single point, 3 runs (64 atoms, spin-polarised): from 3.3 min to 3.8 min (both of those: 64 k-points) on 16 vCPUs (AMD EPYC), summing to 11 min.", "r²SCAN+U single point, out of memory, 5 runs (320 atoms, spin-polarised, cell with vacuum): from 30 s (25 k-points) to 2.6 min (9 k-points) on 32 vCPUs (Intel Xeon), summing to 5.3 min.", "r²SCAN+U single point with band energies, 2 runs (64 atoms, bands at 1 k-point, spin-polarised): 45 s (12 k-points) and 97 s (32 k-points) on 16 vCPUs (AMD EPYC).", "HSE06 single point with band energies (64 atoms, 8 k-points, bands at 3 k-points, spin-polarised): 4.7 min on 32 vCPUs (AMD EPYC).", "Together these used 753 vCPU-hours."]}}